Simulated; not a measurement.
{"formula": "U2O5", "space_group": "C2/c", "property": "refractive index and optical absorption", "method": {"name": "r²SCAN+U by independent particles, moved to HSE06's gap, without excitons, local fields, phonons or spin–orbit coupling", "program": "dft", "known_error": "We have no test on magnets, and in our tests on 54 other crystals with direct gaps over 1.2 eV, it missed the refractive index measured below the gap by 3% on average."}, "notes": ["In a magnet one shift for all transitions is crude, and those within an ion's own shell, which colour many such crystals, are missing. With uranium, spin–orbit coupling could lower the edge by anything from almost nothing to about 1.2 eV, and no value from this spectrum is corrected for that. If p, d or f levels of uranium form a band edge, spin–orbit coupling mixes them, which can brighten a weak or forbidden transition, though not one that parity forbids, and can shrink the spread between polarisations. r²SCAN+U misplaces the f levels of uranium, so the transitions from or to them are unreliable.", "Spin–orbit coupling, which is left out, splits a partly filled f shell, and may change the gap and this spectrum markedly.", "The onsets share the error of HSE06's gap. We have no test on such magnets, and in our tests on four magnetic dioxides of actinides HSE06 missed the measured gap by 0.3 eV on average.", "Coordinates of k are in the reciprocal axes of the conventional cell.", "The remaining notes are on the crystal's structure and ground state.", "The ground state's moments on uranium are the spins alone, without the orbital moments that spin–orbit coupling brings. The real moments on uranium, and their order, may be quite different, or they may vanish.", "In our tests on UO₂, CeO₂ and CeF₃, the gap in r²SCAN+U was about 1 to 3 eV too narrow (against the measured gaps in Chen and Kaltsoyannis, J. Phys. Chem. C 126, 11426, 2022; Lukens et al., Chemical Science, 2023; and Itoh et al., Journal of Luminescence, 2009).", "With spin–orbit coupling a gap in r²SCAN+U is usually too narrow, so it needn't be nearer the real one than the gap without.", "r²SCAN+U can choose the wrong magnetic order, or give one to a crystal that really has none."], "values": {"refractive_index_at_long_wavelengths": 2.06, "electronic_permittivity": 4.23, "refractive_index_at_589_nm": 2.11, "refractive_index_at_589_nm_by_polarisation": {"along c": 2.04, "along b": 2.11, "perpendicular to the bc plane": 2.17}, "birefringence_at_long_wavelengths": 0.122, "birefringence_at_589_nm": 0.126, "abbe_number": 29, "onset_of_direct_absorption_at_1_per_μm_eV": 3.86, "onset_above_band_gap_eV": 0.73, "onset_of_direct_absorption_at_10_per_μm_eV": 5.27, "direct_absorption_at_589_nm_per_μm": 0, "efficiency_of_an_ideal_solar_cell_0.5_μm_thick_by_direct_absorption_percent": 0.4}, "structure": {"cell": {"a": 9.236, "b": 6.749, "c": 8.009, "beta": 115.41}, "sites": [["U", "4a", 0, 0, 0], ["U", "4e", 0, 0.4673, 0.25], ["O", "4e", 0, 0.1082, 0.25], ["O", "8f", 0.0083, 0.3027, 0.9615], ["O", "8f", 0.2333, 0.4714, 0.3623]], "relaxed_in": "r²SCAN+U (U = 1 eV on uranium)", "starting_structure": "a calculated one from the Open Quantum Materials Database"}, "ground_state": {"method": "r²SCAN+U", "program": "dft", "energy_above_hull_meV_per_atom": 0, "magnetic_order": "ferrimagnetic"}, "notes_on_the_results": {"notes": ["Every transition is moved up by 1.37 eV, which makes the least direct gap 3.15 eV, as in HSE06. That is also its band gap, to within 0.02 eV.", "The transition across r²SCAN+U's least direct gap, at the zone-boundary point k = (0.5, 0.5, 0), is forbidden or nearly so: its Kane energy 2|p|²/m is under 0.01 eV. The first transition at that point whose mean Kane energy is 1 eV or more lies 2.44 eV higher.", "Direct absorption that is under 1 per μm, but can still matter in a thick piece, begins at the least direct gap of 3.15 eV.", "Some polarisation reaches 1 per μm at 3.77 eV, and at 3.98 eV all of them do, a spread of 0.21 eV. The first polarisation lies at 10° from c and the last at 37° from a, 88° apart.", "Up to 10 eV, the mean ε₂, smoothed by 0.1 eV, has peaks of 5.1 at 5.8 eV and 5.3 at 8.3 eV.", "Sunlight (AM1.5G) offers 1.2 mA/cm² above the band gap of 3.14 eV, of which a film 500 nm thick on a mirror, with no reflection at its front, absorbs 0.2. With only the radiative loss of a perfect absorber with that gap, a film's efficiency would be 0.4%."]}, "run_times": {"this_property": ["HSE06 single point with band energies, 2 runs (14 atoms, 45 k-points, bands at 6 k-points, spin-polarised): 3.4 to 7.1 min each on 16 vCPUs.", "PBEsol+U single point, 2 runs (14 atoms, 15 k-points, spin-polarised): 13 to 16 s each on 4 vCPUs (Intel Xeon).", "PBEsol+U search for the lowest filling of the orbitals (14 atoms, 15 k-points, spin-polarised, light settings): 78 s on 4 vCPUs (Intel Xeon).", "r²SCAN+U single point with independent-particle optics, 2 runs (14 atoms, 192 k-points, spin-polarised): 34 s (1 k-point for the optics, 70 empty bands) and 9.6 min (95 empty bands, k·p interpolation between the k-points) on 16 vCPUs (AMD EPYC).", "Together these used 5.6 vCPU-hours."]}}